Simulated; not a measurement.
{"formula": "C13H10CuN2O6", "space_group": "P-1", "property": "band gap", "method": {"name": "HSE06, without phonons or spin–orbit coupling", "program": "dft", "known_error": "In our tests on nine magnetic oxides of copper, HSE06's gap was always wider than the measured one, by 1.4 eV on average."}, "notes": ["The least direct gap is taken within one spin.", "Excitations within a partly filled d shell can absorb light far below this gap.", "Coordinates of k are in the reciprocal axes of the conventional cell.", "The remaining notes are on the crystal's structure and ground state.", "r²SCAN binds monovalent Cu in oxides too weakly against divalent Cu and the metal, by about 0.1 eV for each Cu atom in our test against measurement. So it makes Cu₂O unstable against CuO and Cu, though the real one is stable.", "r²SCAN+rVV10 can choose the wrong magnetic order, or give one to a crystal that really has none."], "caution": "The crystal's structure or ground state is in some doubt; see the notes after the results.", "values": {"band_gap_eV": 3.52, "gap_type": "between opposite spins", "valence_top_at": "Γ", "conduction_bottom_at": "zone-boundary point k = (0, 0.5, −0.5)", "least_direct_gap_eV": 3.57, "least_direct_gap_at": "Γ", "sizes_of_the_largest_moments_within_atomic_spheres_μB": {"Cu": 0.73}}, "structure": {"cell": {"a": 8.257, "b": 9.179, "c": 9.437, "alpha": 117.89, "beta": 107.68, "gamma": 94.57}, "sites": [["N", "2i", 0.1577, 0.3916, 0.2873], ["N", "2i", 0.2558, 0.1233, 0.1186], ["H", "2i", 0.0047, 0.1189, 0.7607], ["H", "2i", 0.0776, 0.3231, 0.5976], ["H", "2i", 0.1396, 0.7188, 0.1055], ["H", "2i", 0.1437, 0.8856, 0.627], ["H", "2i", 0.1811, 0.5836, 0.5259], ["H", "2i", 0.2345, 0.4766, 0.9204], ["H", "2i", 0.2742, 0.0554, 0.4969], ["H", "2i", 0.3369, 0.7942, 0.8147], ["H", "2i", 0.4069, 0.9594, 0.1338], ["H", "2i", 0.4809, 0.3206, 0.905], ["Cu", "2i", 0.3477, 0.2984, 0.3692], ["C", "2i", 0.0356, 0.427, 0.6817], ["C", "2i", 0.0687, 0.6473, 0.9656], ["C", "2i", 0.0732, 0.3078, 0.1126], ["C", "2i", 0.094, 0.0799, 0.8387], ["C", "2i", 0.1055, 0.5213, 0.3877], ["C", "2i", 0.1234, 0.5126, 0.8608], ["C", "2i", 0.1402, 0.1654, 0.0173], ["C", "2i", 0.1686, 0.9477, 0.7642], ["C", "2i", 0.2785, 0.8987, 0.8681], ["C", "2i", 0.3198, 0.9904, 0.0461], ["C", "2i", 0.4207, 0.8045, 0.4323], ["C", "2i", 0.4612, 0.2632, 0.6733], ["C", "2i", 0.4805, 0.4548, 0.7332], ["O", "2i", 0.2821, 0.179, 0.5572], ["O", "2i", 0.2961, 0.8569, 0.3786], ["O", "2i", 0.4267, 0.4874, 0.6115], ["O", "2i", 0.4626, 0.8007, 0.5715], ["O", "2i", 0.453, 0.436, 0.1106], ["O", "2i", 0.49, 0.7625, 0.1893]], "relaxed_in": "r²SCAN+rVV10", "starting_structure": "a measured one from the Crystallography Open Database"}, "ground_state": {"method": "r²SCAN+rVV10", "program": "dft", "energy_above_hull_meV_per_atom": 223, "band_gap_eV": 1.78, "magnetic_order": "ferromagnetic", "kind_of_order_is_decided_in_this_method": false}, "notes_on_the_results": {"notes": ["The valence top is in the majority spin, and the conduction bottom in the other.", "The remaining notes are on the crystal's structure and ground state.", "Its volume ends 7% smaller than in the measured structure from which it began. The calculation leaves out thermal and zero-point expansion.", "The magnetic order is undecided, since the lowest states are too close to rank with confidence."]}, "run_times": {"this_property": ["HSE06 single point with band energies (64 atoms, 18 k-points, bands at 7 k-points, spin-polarised): 60 s on 32 vCPUs (AMD EPYC)."]}}